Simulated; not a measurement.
{"formula": "MgCu2", "space_group": "Fd-3m", "property": "sound speeds, the Debye temperature, and rough estimates of the thermal conductivity", "method": {"name": "Christoffel's equation for sound, starting from the crystal as relaxed in rVV10", "program": "VASP 6.6.1", "run_in": "rVV10", "by_quantity": ["Debye temperature, longitudinal speed of sound, transverse speed of sound: rVV10, from the elastic constants"], "in_general": "The elastic constants, from strained cells in the ground state's own method, give the speeds and the Debye temperature. Cahill's model gives the conductivity of a glass, and Slack's formula a rough one for the crystal, with no scattering calculated and the anharmonicity guessed from Poisson's ratio. In our test on 51 measured crystals, with r²SCAN's elastic constants, Slack's was typically off by a factor of 2.6, either way. The ground state's own program gives the stresses. Our own scripts fit the elastic constants to them, and apply the published formulas.", "as_run": ["The strained cells have a Gaussian smearing of 0.1 eV, on a k-mesh whose supercell is about 100 Å across."]}, "structure": {"origin_choice": 2, "cell": {"a": 7.073}, "sites": [["Mg", "8a", 0.125, 0.125, 0.125], ["Cu", "16d", 0.5, 0.5, 0.5]], "relaxed_in": "rVV10", "starting_structure": "a measured one from the Crystallography Open Database"}, "values": {"longitudinal_sound_speed_of_a_polycrystal_in_km/s": 4.93, "shear_sound_speed_of_a_polycrystal_in_km/s": 2.5, "Debye_mean_of_the_sound_speeds_in_km/s": 2.8, "highest_sound_speed_in_any_direction_in_km/s": 5.11, "lowest_sound_speed_in_any_direction_in_km/s": 2.17, "acoustic_impedance_of_a_polycrystal_in_MRayl": 28.0, "Debye_temperature_from_the_elastic_constants_in_K": 340, "least_lattice_thermal_conductivity_at_300_K_by_Cahill's_model_in_W/(m_K)": 0.83, "lattice_thermal_conductivity_at_300_K_by_Slack's_formula_in_W/(m_K)": null}, "notes_on_the_results": {"notes": ["Sound, from the elastic constants by VASP's rVV10: in a polycrystal 4.93 km/s lengthwise and 2.50 in shear, from a bulk modulus of 90.7 GPa, a shear modulus of 35.6 GPa and a density of 5.68 g/cm³. Its acoustic impedance is 28.0 MRayl.", "The three waves' speeds in km/s are 4.72, 2.75 and 2.75 along a. Over all directions they range from 2.17 to 5.11.", "Debye temperature: 340 K, from a mean speed of 2.80 km/s, which is over the single crystal's directions and weights the slowest waves most.", "Cahill's model gives 0.83 W/(m K) at 300 K for the conductivity that its lattice would have as a glass, which is roughly the least that it could have.", "In rVV10 it is a metal, whose electrons carry and scatter heat, so Slack's estimate is left out.", "The strained cells have a Gaussian smearing of 0.1 eV, on a k-mesh whose supercell is about 100 Å across. A Gaussian smearing of 0.1 eV, as here, can hide a softness that comes from flat bands at the Fermi level, and this calculation tests neither that width nor its k-mesh."]}, "run_times": {"this_calculation": ["The learned potential PET-OMat, finite-difference Hessian to precondition DFT's relaxation, 2 runs (6 atoms): 8 s each on 4 vCPUs (AMD EPYC).", "VASP, rVV10 relaxation in a fixed cell for the elastic constants, 2 runs (6 atoms, 20×20×20 k-mesh, 2 steps): 18 to 26 min each on 16 vCPUs.", "Together these used 12 vCPU-hours."]}}